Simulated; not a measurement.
{"formula": "HgZn2Se3", "space_group": "Cc", "property": "dielectric response", "method": {"name": "r²SCAN perturbation theory for the field, and r²SCAN+rVV10 finite displacements for the vibrations, at 0 K", "program": "dft", "known_error": "In our tests against measurements, in r²SCAN, electronic permittivities of main-group and closed-shell compounds were typically 4% too high (65 crystals), and static ones under 20 were 4% off (85, mostly measured at room temperature)."}, "notes": ["In our tests on crystals that have gaps under 1.5 eV and no Pb or Bi, the electronic permittivity was up to 40% off.", "The indices and the reflectance, at normal incidence, hold well below the gap and above the vibrations, and the polarisability is by Clausius and Mossotti's relation. A single permittivity is a mean over directions, and the single index and the reflectance follow from the mean electronic permittivity. The principal indices are listed lowest first, and the birefringence is their spread.", "Tensors have x along a and y in the plane of a and b, and a Born tensor is that of the atom at its site's listed position, with a row for each direction of the field. An element's sites are numbered in the structure's order.", "The listed frequencies are harmonic, at Γ and transverse, with each degenerate set given once. Stability away from Γ wasn't calculated.", "The static permittivity is for a cell that keeps its shape, so it leaves out any part from a piezoelectric strain.", "The values leave out spin–orbit coupling.", "The remaining notes are on the crystal's structure and ground state.", "Without spin–orbit coupling, a narrow gap in r²SCAN+rVV10 of a compound of Sb, Te, Hg or Tl can be too wide as well as too narrow.", "With spin–orbit coupling a gap in r²SCAN+rVV10 is usually too narrow, so it needn't be nearer the real one than the gap without."], "caution": "Some of these results are doubtful; see the notes after them.", "structure": {"cell": {"a": 7.094, "b": 12.335, "c": 7.073, "beta": 109.09}, "sites": [["Hg", "4a", 0, 0.0873, 0], ["Zn", "4a", 0.0025, 0.417, 0.0037], ["Zn", "4a", 0.0034, 0.2545, 0.5056], ["Se", "4a", 0.1055, 0.4184, 0.3698], ["Se", "4a", 0.1379, 0.2629, 0.8726], ["Se", "4a", 0.1405, 0.0947, 0.3961]], "relaxed_in": "r²SCAN+rVV10", "starting_structure": "a calculated one from the Alexandria database"}, "values": {"static_permittivity": 12.9, "electronic_permittivity": 7.8, "ionic_permittivity": 5.09, "refractive_index": 2.79, "principal_refractive_indices": [2.771, 2.792, 2.815], "birefringence": 0.044, "reflectance_below_the_gap": 0.223, "electronic_polarisability_Å3_per_formula_unit": 24.2, "static_permittivity_tensor": [[12.8, 0, -0.3], [0, 12.7, 0], [-0.3, 0, 13.2]], "electronic_permittivity_tensor": [[7.84, 0, 0.12], [0, 7.8, 0], [0.12, 0, 7.76]], "born_charges_e": [{"site": "Hg", "mean": 2.67, "tensor": [[2.66, -0.01, 0.03], [-0.02, 2.66, -0.14], [0, 0.15, 2.67]]}, {"site": "Zn1", "mean": 2.12, "tensor": [[2.16, 0.19, 0], [-0.19, 2.11, -0.03], [0.01, 0.04, 2.1]]}, {"site": "Zn2", "mean": 2.12, "tensor": [[2.11, 0.16, 0.01], [-0.22, 2.15, -0.15], [0.02, 0.19, 2.1]]}, {"site": "Se1", "mean": -2.28, "tensor": [[-2.24, 0, 0.02], [0.01, -2.33, 0.01], [-0.02, 0.04, -2.28]]}, {"site": "Se2", "mean": -2.27, "tensor": [[-2.29, 0.06, -0.02], [0.09, -2.25, -0.01], [0.03, 0.02, -2.26]]}, {"site": "Se3", "mean": -2.36, "tensor": [[-2.41, 0.06, -0.03], [0.07, -2.34, -0.05], [-0.04, -0.01, -2.33]]}], "infrared_active_frequencies_cm-1": [28, 29, 38, 41, 50, 57, 64, 69, 78, 81, 131, 135, 147, 147, 154, 160, 166, 171, 177, 178, 182, 193, 198, 199, 200, 205, 206, 212, 212, 215, 218, 225, 226], "permittivity_that_each_adds": [0.01, 0.21, 0.07, 0.44, 0.27, 0.33, 0.02, 0.01, 0.06, 0.0, 0.06, 0.2, 0.17, 0.01, 0.17, 0.5, 0.2, 0.06, 0.1, 0.49, 0.03, 0.16, 0.14, 0.41, 0.25, 0.18, 0.01, 0.04, 0.15, 0.12, 0.02, 0.15, 0.05], "other_optical_frequencies_cm-1": [], "highest_polar_longitudinal_frequency_cm-1": 241}, "ground_state": {"method": "r²SCAN+rVV10", "program": "dft", "energy_above_hull_meV_per_atom": 15, "magnetic_order": "none"}, "notes_on_the_results": {"notes": ["The least direct gap is only 0.87 eV in r²SCAN+rVV10, whose gaps are usually too narrow, so the electronic permittivity and the figures that grow with it may be too large. In our tests r²SCAN's ε∞ was 7% above measurement in GaAs, but 29% in Cu₂O, whose band edge has d states.", "Of the 5.09 that the ions add to the mean permittivity, 0.50 comes from the vibration at 160 cm⁻¹ (kinetic energy 76% Se, 13% Zn and 11% Hg), 0.49 from that at 178 cm⁻¹ (73% Se and 23% Zn) and 0.44 from that at 41 cm⁻¹ (48% Hg, 27% Se and 25% Zn). The lowest vibration that adds 0.1 or more is at 29 cm⁻¹ (69% Hg and 22% Se), and adds 0.21. The polar vibrations' mean frequency, weighted by what each adds and taken over inverse squares, is 75 cm⁻¹.", "The lowest optical vibration's kinetic energy is 74% Hg and 20% Se, and the highest one's 62% Se and 38% Zn."]}, "run_times": {"this_property": ["r²SCAN+rVV10 finite-difference Γ-point phonons with their ground state (12 atoms, 100 k-points): 5.0 min on 16 vCPUs (AMD EPYC).", "r²SCAN DFPT permittivity and Born charges with their ground state (12 atoms, 100 k-points, further k-points of its own for the field's response): 8 s on one H100 GPU.", "Together these used 79 vCPU-minutes and 8 s of an H100."]}}